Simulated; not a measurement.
{"formula": "Cs3Zr2I9", "space_group": "P6_3/mmc", "property": "Bader charges", "method": {"name": "r²SCAN+rVV10, with Bader's analysis of the density", "program": "our DFT code", "known_error": "In our tests on over 100 crystals, our DFT code's and VASP's mean charges of an element differed by 0.01 e in the median, and by about 0.3 e at most, in perchlorates, where our DFT code's match a calculation with all the electrons."}, "notes": ["A Bader charge is not an oxidation state: in a salt it's usually smaller, and in an alloy it also counts how the atoms share the space.", "Our own script averages the atoms' charges, and gives any maximum of the density on a bond between two like atoms of a non-metal or metalloid to those atoms.", "The values leave out spin–orbit coupling."], "caution": "The crystal's structure or ground state is in some doubt; see the notes after the results.", "values": {"mean_charges_e": {"Cs": 0.84, "Zr": 1.68, "I": -0.65}, "mean_basin_volumes_Å3": {"Cs": 40.5, "Zr": 15.5, "I": 48.8}}, "structure": {"cell": {"a": 8.29, "c": 19.889}, "sites": [["Cs", "2b", 0, 0, 0.25], ["Cs", "4f", "1/3", "2/3", 0.0703], ["Zr", "4f", "1/3", "2/3", 0.6706], ["I", "6h", 0.4937, 0.9874, 0.25], ["I", "12k", 0.1677, 0.3354, 0.5884]], "relaxed_in": "r²SCAN+rVV10", "starting_structure": "a measured one from the Crystallography Open Database"}, "ground_state": {"method": "r²SCAN+rVV10", "program": "our DFT code", "energy_above_hull_meV_per_atom": 0, "magnetic_order": "none"}, "notes_on_the_results": {"notes": ["The remaining notes are on the crystal's structure and ground state.", "At its size, the gap in r²SCAN+rVV10 is typically 20 to 40% too narrow, by our tests, and can be under half the real one."]}, "run_times": {"this_property": ["Our DFT code, r²SCAN+rVV10 single point with Bader charges (28 atoms, 50 k-points): 38 s on 16 vCPUs (AMD EPYC)."]}}